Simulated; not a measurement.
{"material": "amorphous SiO₂/largely crystalline HfO₂ with an oxide layer of Ho", "family": "dipole layers between amorphous silica and largely crystalline hafnia", "design": {"dopant": "Ho", "codopant": null, "share": 50}, "added_cations_1e14_per_cm2": {"Ho": 7.26}, "method": "Learned potentials made this structure. NEP89 quenched the two films, and PET-MAD relaxed them, and then, with every mass set to 25 u, melted the middle of the stack at 5000 K, held it at 3200 K for 4.5 ps, cooled it to 1400 K in 9 ps and then to 100 K, and relaxed it. r²SCAN in our DFT code at 500 eV (PAW, Γ point, dipole correction) then relaxed it for up to 12 steps, towards 0.12 eV/Å. Atoms tagged 0 stayed where the potentials put them, and those tagged 2 moved as one body. The undoped stacks' and crystalline oxides' values were calculated beforehand in our DFT code, with the same PAW files. A threshold shift is the vacuum step of a blank, which is the same stack with a layer of HfO₂, less this stack's. The learned potential is poor for open 4f shells, so it melted Y in place of Ho, and only the DFT relaxation tells the two apart. There Ho is trivalent, with its 4f electrons held in the core, so their levels are left out of the gap.", "check_against_measurements": "This method missed its check: for six elements, differences between mean shifts were 0.32 V off, where 0.25 was allowed and predicting no change gives 0.44. That supports a large change's direction, and not its size. The other quantities are unchecked. No measured shift was compared for Ho.", "limits": "There is no silicon channel, gate metal or fixed charge, and the layer was put at the interface by hand. The potentials have no explicit long-range electrostatics. PET-MAD's energies favour large dipoles more than r²SCAN's do, so it probably exaggerates differences between layers. The slab's free faces can set its gap. The melt's height is fixed by an assumed volume for each oxide, which the added thickness mostly repeats.", "note": "This is one small glass. Its step scatters from glass to glass by 0.6 to 1.2 V, depending on the layer, so only the mean of many is a prediction. A state's shares are as our DFT code divides it among the atoms, and another division would give other shares.", "caution": "Some of these results are doubtful; see the notes after them.", "zero_of_the_shifts": "The blank only adds HfO₂ to HfO₂, which should shift nothing, yet its vacuum step lies 0.26 ± 0.05 V from that of the stack with no layer, for an unknown cause. So the zero of these shifts is unsure by about that much, and those from the blank were mostly more negative than the measured ones.", "threshold_shift_of_all_cells_V": {"mean": -0.288, "standard_error": 0.065, "cells": 128, "mean_from_the_stack_with_no_layer": -0.023}, "r2SCAN": {"vacuum_step_hafnia_less_silica_eV": -2.078, "slab_gap_eV": 3.601, "highest_filled_state_shares": {"O": 0.95, "Si": 0.04, "Hf": 0.0, "Ho": 0.01}, "lowest_empty_state_shares": {"O": 0.42, "Si": 0.0, "Hf": 0.57, "Ho": 0.0}, "threshold_shift_V": 0.383, "largest_force_left_eV_per_angstrom": 0.09, "dopants": {"Ho": {"effective_coordination_number": 5.04, "oxygen_bond_angstrom": 2.241, "share_of_its_oxygens_on_Si": 0.58, "share_of_its_oxygens_on_Hf": 0.52}}, "Si_O_Si_bridges": 39, "oxygens_on_one_Si": 18, "O_O_bonds": 0}, "structure_from_the_learned_potentials": {"cell_angstrom": [10.5, 10.5, 29.0], "elements": "O O O O O Si Si O O O O O O O Si O O Si O O O Si Si Si Si O O Si O O O Si O Si O O O O O O O Si O O O Si O Si O O Si Si O O Si O Si O O Si Si O O O Si O Si O O Si O Si O O O O Hf Hf O Hf Hf O O O O O O O O Hf O O Hf Hf O Hf O Hf Hf O O O Hf O Hf Hf O Hf O Hf O O O O Hf O Hf Hf O Hf O Hf O Hf O O O O O O O O O O O O O O O Hf Hf Hf O O Ho Ho O O O O O O Ho Ho Ho O O O O Ho O Ho O Ho", "tags": "00010000110000011110000101110100111110010010011010111110110100111001111021121221221111122221212221111121122211212212122211121112221211222121211211111111111111111111", "positions_angstrom": [[8.595, 2.858, 5.105], [7.49, 2.323, 7.415], [4.572, 2.184, 7.699], [5.593, 5.327, 10.852], [8.938, 7.068, 8.356], [7.246, 3.088, 6.006], [4.482, 1.883, 6.11], [7.182, 4.684, 6.288], [8.792, 1.795, 12.112], [5.243, 8.524, 9.693], [0.291, 10.341, 7.769], [3.583, 8.041, 5.653], [9.866, 8.601, 6.063], [5.073, 6.066, 6.217], [10.054, 2.414, 5.707], [9.413, 6.785, 17.844], [4.869, 2.787, 10.175], [4.036, 1.771, 9.196], [3.116, 0.319, 12.756], [5.875, 2.416, 5.426], [7.478, 7.368, 6.255], [3.532, 6.531, 6.257], [8.811, 2.454, 8.337], [6.641, 4.88, 14.624], [6.568, 6.095, 6.791], [9.022, 3.747, 9.268], [2.494, 1.661, 9.635], [6.059, 1.948, 14.731], [2.935, 6.519, 7.778], [3.274, 4.897, 9.877], [10.207, 0.818, 5.369], [3.209, 9.513, 6.24], [5.838, 3.505, 14.353], [9.35, 8.845, 14.321], [0.956, 1.951, 12.377], [9.855, 3.388, 13.988], [8.902, 1.147, 9.224], [2.65, 5.409, 5.443], [6.499, 6.269, 8.412], [4.667, 0.309, 9.435], [4.184, 0.282, 5.865], [2.167, 3.931, 5.984], [0.794, 5.388, 9.437], [8.343, 9.506, 7.882], [10.048, 2.59, 7.317], [7.77, 6.701, 9.444], [6.798, 1.042, 13.599], [9.527, 10.202, 8.779], [8.768, 5.861, 10.507], [0.786, 3.398, 5.281], [4.449, 4.215, 10.769], [0.41, 3.912, 15.208], [10.176, 9.704, 10.157], [2.784, 9.056, 10.392], [9.932, 4.787, 10.077], [2.064, 4.099, 7.619], [3.893, 9.383, 9.31], [1.816, 3.188, 15.1], [1.741, 9.798, 5.645], [10.079, 2.723, 12.484], [8.673, 8.107, 7.087], [3.147, 9.31, 7.843], [0.402, 5.527, 14.84], [7.032, 5.529, 13.211], [6.253, 8.874, 10.924], [3.262, 2.797, 5.58], [2.335, 5.307, 8.689], [7.435, 7.841, 10.537], [7.002, 10.311, 11.288], [7.873, 0.49, 12.481], [9.499, 9.576, 15.755], [0.245, 10.005, 6.179], [3.874, 2.775, 23.829], [2.735, 2.443, 19.412], [4.45, 4.57, 18.194], [1.433, 2.774, 23.889], [4.524, 0.996, 19.665], [2.582, 4.524, 23.464], [9.082, 8.023, 21.875], [1.799, 7.322, 14.818], [10.494, 6.273, 22.365], [9.123, 9.779, 23.825], [4.953, 6.027, 20.285], [1.012, 0.804, 17.535], [2.827, 8.976, 15.323], [3.003, 9.68, 19.333], [8.81, 9.882, 13.204], [9.122, 2.778, 23.827], [6.681, 2.776, 23.882], [2.581, 1.023, 23.462], [6.362, 1.026, 22.064], [0.987, 8.532, 17.688], [7.828, 4.525, 23.456], [3.278, 4.51, 19.804], [1.432, 9.772, 23.888], [10.495, 2.775, 22.359], [9.085, 1.032, 21.871], [8.494, 1.336, 19.823], [9.982, 9.907, 17.684], [8.397, 7.527, 14.527], [6.156, 9.072, 15.758], [7.998, 8.908, 18.048], [2.581, 8.022, 23.465], [1.465, 4.542, 18.64], [0.884, 6.532, 18.335], [5.244, 6.276, 22.355], [6.358, 4.526, 22.065], [7.829, 8.025, 23.457], [4.905, 7.613, 17.914], [0.949, 2.597, 18.521], [3.834, 1.026, 21.877], [2.657, 6.577, 19.44], [6.682, 6.276, 23.88], [3.875, 9.778, 23.834], [8.809, 7.694, 19.694], [3.833, 8.03, 21.878], [4.055, 8.065, 19.775], [7.831, 1.026, 23.454], [1.11, 1.025, 22.073], [10.497, 9.773, 22.358], [7.928, 3.308, 19.141], [6.447, 4.74, 19.518], [9.594, 9.893, 19.79], [5.244, 2.775, 22.356], [8.893, 1.254, 17.82], [7.497, 6.343, 19.996], [6.627, 0.96, 19.334], [1.108, 4.526, 22.078], [1.434, 6.273, 23.895], [3.877, 6.276, 23.831], [5.267, 9.65, 20.322], [6.682, 9.776, 23.883], [4.542, 0.673, 17.721], [10.488, 6.662, 20.156], [9.079, 4.531, 21.872], [3.83, 4.53, 21.875], [9.123, 6.275, 23.836], [5.132, 3.042, 20.225], [1.11, 8.02, 22.076], [8.157, 3.426, 17.117], [5.243, 9.776, 22.359], [4.302, 6.06, 16.939], [8.044, 4.75, 15.401], [6.36, 8.027, 22.066], [4.462, 9.66, 13.954], [4.985, 6.302, 12.593], [10.194, 3.558, 16.698], [0.204, 8.095, 13.779], [5.522, 8.451, 12.337], [10.324, 2.452, 20.092], [6.92, 5.043, 17.586], [5.576, 5.934, 15.325], [1.546, 0.165, 10.931], [2.736, 10.014, 17.232], [9.216, 5.834, 13.335], [2.385, 6.36, 16.583], [3.863, 4.07, 12.3], [6.966, 2.042, 16.107], [4.6, 1.295, 14.848], [2.973, 2.356, 13.403], [10.148, 4.156, 11.622], [6.615, 0.045, 17.246], [3.132, 6.884, 13.584], [7.45, 7.352, 16.532]]}, "structure_after_r2SCAN": {"cell_angstrom": [10.5, 10.5, 29.0], "elements": "O O O O O Si Si O O O O O O O Si O O Si O O O Si Si Si Si O O Si O O O Si O Si O O O O O O O Si O O O Si O Si O O Si Si O O Si O Si O O Si Si O O O Si O Si O O Si O Si O O O O Hf Hf O Hf Hf O O O O O O O O Hf O O Hf Hf O Hf O Hf Hf O O O Hf O Hf Hf O Hf O Hf O O O O Hf O Hf Hf O Hf O Hf O Hf O O O O O O O O O O O O O O O Hf Hf Hf O O Ho Ho O O O O O O Ho Ho Ho O O O O Ho O Ho O Ho", "tags": "00010000110000011110000101110100111110010010011010111110110100111001111021121221221111122221212221111121122211212212122211121112221211222121211211111111111111111111", "positions_angstrom": [[8.595, 2.858, 5.105], [7.49, 2.323, 7.415], [4.572, 2.184, 7.699], [5.577, 5.296, 10.78], [8.938, 7.068, 8.356], [7.246, 3.088, 6.006], [4.482, 1.883, 6.11], [7.182, 4.684, 6.288], [8.681, 1.931, 11.875], [5.252, 8.504, 9.549], [0.291, 10.341, 7.769], [3.583, 8.041, 5.653], [9.866, 8.601, 6.063], [5.073, 6.066, 6.217], [10.054, 2.414, 5.707], [9.239, 7.012, 17.454], [4.806, 2.755, 10.201], [4.009, 1.756, 9.18], [3.008, 0.402, 12.552], [5.875, 2.416, 5.426], [7.478, 7.368, 6.255], [3.532, 6.531, 6.257], [8.811, 2.454, 8.337], [6.683, 4.991, 14.244], [6.568, 6.095, 6.791], [8.992, 3.787, 9.23], [2.449, 1.644, 9.537], [5.998, 2.072, 14.347], [2.935, 6.519, 7.778], [3.241, 4.888, 9.883], [10.207, 0.818, 5.369], [3.209, 9.513, 6.24], [5.958, 3.605, 13.863], [9.288, 8.954, 13.993], [0.858, 1.939, 12.2], [9.772, 3.281, 13.867], [8.93, 1.156, 9.226], [2.65, 5.409, 5.443], [6.499, 6.269, 8.412], [4.622, 0.294, 9.467], [4.184, 0.282, 5.865], [2.167, 3.931, 5.984], [0.785, 5.438, 9.383], [8.343, 9.506, 7.882], [10.048, 2.59, 7.317], [7.761, 6.706, 9.429], [6.695, 1.042, 13.3], [9.527, 10.202, 8.779], [8.795, 5.9, 10.495], [0.786, 3.398, 5.281], [4.419, 4.204, 10.762], [0.308, 3.997, 14.953], [10.145, 9.664, 10.146], [2.786, 9.002, 10.386], [9.939, 4.812, 10.014], [2.064, 4.099, 7.619], [3.874, 9.358, 9.294], [1.742, 3.305, 14.929], [1.741, 9.798, 5.645], [10.005, 2.749, 12.339], [8.673, 8.107, 7.087], [3.147, 9.31, 7.843], [0.306, 5.581, 14.475], [7.092, 5.728, 12.886], [6.242, 8.941, 10.765], [3.262, 2.797, 5.58], [2.335, 5.307, 8.689], [7.399, 7.829, 10.532], [6.997, 10.381, 10.986], [7.817, 0.587, 12.189], [9.558, 9.721, 15.377], [0.245, 10.005, 6.179], [3.643, 2.931, 23.416], [2.575, 2.601, 19.017], [4.238, 4.773, 17.751], [1.201, 2.931, 23.477], [4.326, 1.148, 19.248], [2.35, 4.68, 23.051], [8.851, 8.18, 21.462], [1.69, 7.424, 14.505], [10.262, 6.429, 21.952], [8.891, 9.935, 23.412], [4.741, 6.176, 19.869], [0.832, 0.96, 17.188], [2.635, 9.118, 14.972], [2.834, 9.846, 18.945], [8.78, 10.001, 12.891], [8.891, 2.934, 23.415], [6.449, 2.932, 23.47], [2.349, 1.18, 23.05], [6.13, 1.182, 21.651], [0.855, 8.701, 17.398], [7.596, 4.682, 23.044], [3.095, 4.7, 19.395], [1.201, 9.928, 23.475], [10.264, 2.932, 21.946], [8.853, 1.188, 21.459], [8.288, 1.491, 19.424], [9.819, 10.05, 17.328], [8.287, 7.698, 14.267], [5.963, 9.192, 15.422], [7.804, 9.092, 17.632], [2.35, 8.179, 23.052], [1.298, 4.715, 18.288], [0.703, 6.7, 18.005], [5.012, 6.432, 21.942], [6.126, 4.682, 21.653], [7.597, 8.181, 23.044], [4.68, 7.682, 17.474], [0.792, 2.762, 18.154], [3.603, 1.182, 21.465], [2.404, 6.766, 19.183], [6.45, 6.433, 23.468], [3.643, 9.934, 23.422], [8.591, 7.871, 19.3], [3.601, 8.186, 21.465], [3.866, 8.206, 19.35], [7.6, 1.182, 23.042], [0.878, 1.181, 21.661], [10.265, 9.93, 21.946], [7.727, 3.45, 18.778], [6.25, 4.892, 19.095], [9.394, 10.028, 19.432], [5.012, 2.932, 21.943], [8.692, 1.372, 17.437], [7.256, 6.535, 19.548], [6.42, 1.112, 18.932], [0.876, 4.683, 21.665], [1.203, 6.43, 23.483], [3.646, 6.432, 23.419], [5.081, 9.785, 19.912], [6.451, 9.933, 23.47], [4.348, 0.789, 17.318], [10.23, 6.79, 19.784], [8.848, 4.688, 21.46], [3.599, 4.686, 21.462], [8.891, 6.431, 23.424], [4.941, 3.216, 19.811], [0.878, 8.176, 21.663], [8.022, 3.551, 16.756], [5.012, 9.933, 21.947], [4.136, 6.172, 16.417], [8.031, 4.864, 15.096], [6.128, 8.183, 21.653], [4.382, 9.789, 13.727], [5.0, 6.456, 12.405], [10.079, 3.708, 16.452], [0.065, 8.097, 13.382], [5.476, 8.596, 12.175], [10.128, 2.608, 19.695], [6.755, 5.169, 17.185], [5.545, 6.013, 14.889], [1.527, 0.16, 10.828], [2.516, 10.175, 16.861], [9.203, 6.106, 12.96], [2.188, 6.516, 16.277], [3.791, 4.131, 12.264], [6.837, 2.162, 15.761], [4.522, 1.472, 14.518], [2.834, 2.426, 13.214], [10.178, 4.208, 11.548], [6.422, 0.205, 16.873], [3.18, 6.894, 13.516], [7.265, 7.488, 16.19]]}, "notes_on_the_results": {"known_limit": "Where our DFT code holds a lanthanide's 4f shell in the core, it uses pslibrary's PAW files with an added f projector. That projector was set by agreement with VASP, so a repeat in VASP isn't wholly independent. "}, "run_times": ["melt and quench of 2 cells with the learned potential PET-MAD, 64 runs (164 atoms): 2,412 to 5,199 s each on 4 vCPUs (AMD EPYC, Intel Xeon).", "r²SCAN relaxation in our DFT code, 128 runs (164 atoms): 117 to 1,041 s each on 16 vCPUs (AMD EPYC, Intel Xeon).", "HSE06 single point in our DFT code, 4 runs (164 atoms): 493 to 879 s each on 16 vCPUs (AMD EPYC, Intel Xeon)."]}